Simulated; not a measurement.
{"formula": "BiPaO4", "space_group": "I4_1/amd", "property": "refractive index and optical absorption", "method": {"name": "r²SCAN by independent particles, moved to HSE06's gap, without excitons, local fields, phonons or spin–orbit coupling", "program": "dft", "known_error": "In our tests on 54 crystals with direct gaps over 1.2 eV, it missed the refractive index measured below the gap by 3% on average, while Abbe numbers were about a quarter too high, and absorption near the edge was often only half the measured."}, "notes": ["If p, d or f levels of Bi and Pa form a band edge, spin–orbit coupling mixes them, which can brighten a weak or forbidden transition, though not one that parity forbids. r²SCAN misplaces the f levels of Pa, so the transitions from or to them are unreliable.", "The onsets share the error of HSE06's gap. In our three tests on gaps that end in an empty f level, HSE06 without spin–orbit coupling lay 0 to 1.1 eV above the measured optical gap.", "Coordinates of k are in the reciprocal axes of the conventional cell.", "The remaining notes are on the crystal's structure and ground state.", "Few compounds of Pa have been made, so a missing competing phase is likelier than usual.", "Where empty 5f levels set the gap, that in r²SCAN can be far narrower than a hybrid functional's, and we haven't tested it against measurement.", "With spin–orbit coupling a gap in r²SCAN is usually too narrow, so it needn't be nearer the real one than the gap without."], "caution": "Some of these results are doubtful; see the notes after them.", "values": {"refractive_index_at_long_wavelengths": 2.41, "electronic_permittivity": 5.79, "refractive_index_at_589_nm": 2.5, "refractive_index_at_589_nm_by_polarisation": {"across c": 2.51, "along c": 2.48}, "birefringence_at_long_wavelengths": 0.032, "birefringence_at_589_nm": 0.037, "abbe_number": 20, "onset_of_direct_absorption_at_1_per_μm_eV": 3.7, "onset_above_band_gap_eV": 0.25, "onset_of_direct_absorption_at_10_per_μm_eV": 3.97, "direct_absorption_at_589_nm_per_μm": 0, "efficiency_of_an_ideal_solar_cell_0.5_μm_thick_by_direct_absorption_percent": 0.5}, "structure": {"origin_choice": 2, "cell": {"a": 5.496, "c": 10.854}, "sites": [["Bi", "4a", 0, 0.75, 0.125], ["Pa", "4b", 0, 0.25, 0.375], ["O", "16f", 0.2696, 0, 0]], "relaxed_in": "r²SCAN", "starting_structure": "a guess, made by putting other elements into another crystal's structure, and relaxing or resizing it with learned potentials"}, "ground_state": {"method": "r²SCAN", "program": "dft", "energy_above_hull_meV_per_atom": 17, "magnetic_order": "none"}, "notes_on_the_results": {"notes": ["Every transition is moved up by 1.03 eV, which makes the least direct gap 3.70 eV, as in HSE06. The band gap in HSE06 is 3.45 eV, and without phonons nothing is absorbed between the two.", "The transition across r²SCAN's least direct gap, at a point near k = (0.5, 0.43, 0.46), is weak: its Kane energy 2|p|²/m is 0.15 eV, as a mean over polarisations (0.22 across c and 0.02 along c). That is summed over the 2 transitions within about 0.03 eV of the lowest. The first transition at that point whose mean Kane energy is 1 eV or more lies 0.33 eV higher.", "Up to 11 eV, the mean ε₂, smoothed by 0.1 eV, has peaks of 6.0 at 5.6 eV and 11 at 7.3 eV.", "Spin–orbit coupling, which is left out, narrows the least direct gap by 0.24 eV, and may move the onsets by as much.", "The remaining notes are on the crystal's structure and ground state.", "The crystal lies 17 meV per atom above another structure of this formula, one from our own calculations in space group R-3m."]}, "run_times": {"this_property": ["HSE06 single point with band energies (12 atoms, 75 k-points, bands at 5 k-points): 42 s on 16 vCPUs (AMD EPYC).", "r²SCAN single point with independent-particle optics (12 atoms, 5×5×5 k-mesh, 112 bands, k·p interpolation between the k-points): 50 s on 4 vCPUs (Intel Xeon).", "r²SCAN single point with independent-particle optics (12 atoms, 5×5×5 k-mesh, 1 k-point for the optics, 44 empty bands): 19 s on 4 vCPUs (Intel Xeon).", "Together these used 16 vCPU-minutes."]}}